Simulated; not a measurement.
{"formula": "C15H18ClNO2", "space_group": "P-1", "property": "spin–orbit splittings at the band edges", "method": {"name": "r²SCAN with spin–orbit coupling", "program": "dft", "known_error": "In our tests on 11 semiconductors with no atom heavier than tellurium, r²SCAN's split-off energies were typically 5% under the measured ones (in Carrier and Wei, arXiv:cond-mat/0403409), while its gaps are usually too narrow, and its spin splittings have had only one test against measurement (Sakano et al., arXiv:1205.3005)."}, "notes": ["The bands, and so the gap, were made self-consistent with spin–orbit coupling, with no atom moved.", "The crystal has an inversion, which with time reversal keeps every level twofold, so no band's spins are split.", "Coordinates of k are in the reciprocal axes of the conventional cell.", "The remaining notes are on the crystal's structure and ground state.", "In a crystal of molecules, the gap in r²SCAN+rVV10 was typically 35 to 45% narrower than by G₀W₀ in our tests."], "values": {"r²SCAN_gap_without_the_coupling_eV": 3.54, "r²SCAN_gap_with_the_coupling_eV": 3.54, "valence_top_at": "zone-boundary point k = (0.5, 0, 0.5)", "conduction_bottom_at": "zone-boundary point k = (0.5, 0, 0.5)", "valence_spin_splitting_meV": 0, "valence_spin_splitting_coefficient_α_eV_Å": 0, "conduction_spin_splitting_meV": 0, "conduction_spin_splitting_coefficient_α_eV_Å": 0}, "structure": {"cell": {"a": 5.296, "b": 8.656, "c": 14.479, "alpha": 80.94, "beta": 87.24, "gamma": 89.1}, "sites": [["C", "2i", 0.049, 0.4358, 0.1708], ["C", "2i", 0.0386, 0.0601, 0.6152], ["C", "2i", 0.0491, 0.0098, 0.7199], ["C", "2i", 0.074, 0.5592, 0.6676], ["C", "2i", 0.1188, 0.5176, 0.7619], ["C", "2i", 0.1362, 0.8801, 0.1381], ["C", "2i", 0.1366, 0.3519, 0.3612], ["C", "2i", 0.1828, 0.929, 0.2322], ["C", "2i", 0.2287, 0.8732, 0.3991], ["C", "2i", 0.2629, 0.3468, 0.1986], ["C", "2i", 0.293, 0.807, 0.3083], ["C", "2i", 0.3042, 0.3056, 0.2942], ["C", "2i", 0.3299, 0.7695, -0.0001], ["C", "2i", 0.3701, 0.8062, 0.0972], ["C", "2i", 0.4416, 0.3067, 0.0412], ["H", "2i", -0.0208, 0.7973, 0.1454], ["H", "2i", 0.0124, 0.4691, 0.0977], ["H", "2i", 0.0944, 0.9646, 0.5773], ["H", "2i", 0.077, 0.9833, 0.0898], ["H", "2i", 0.1795, 0.153, 0.5965], ["H", "2i", 0.1716, 0.3221, 0.435], ["H", "2i", 0.2417, 0.785, 0.4614], ["H", "2i", 0.1703, 0.6896, 0.002], ["H", "2i", 0.201, 0.694, 0.3106], ["H", "2i", 0.2834, 0.4482, 0.784], ["H", "2i", 0.3145, 0.0279, 0.2205], ["H", "2i", 0.2784, 0.875, 0.9522], ["H", "2i", 0.3593, 0.9677, 0.4049], ["H", "2i", 0.4189, 0.6979, 0.1428], ["H", "2i", 0.4114, 0.7675, 0.8328], ["H", "2i", 0.4711, 0.2374, 0.3155], ["H", "2i", 0.4954, 0.789, 0.2964], ["H", "2i", 0.5324, 0.884, 0.0954], ["O", "2i", 0.2214, 0.9354, 0.7588], ["O", "2i", 0.2754, 0.3733, 0.9935], ["N", "2i", 0.4413, 0.2936, 0.1366], ["Cl", "2i", 0.2783, 0.4938, 0.5837]], "relaxed_in": "r²SCAN+rVV10", "starting_structure": "a measured one from the Crystallography Open Database"}, "ground_state": {"method": "r²SCAN+rVV10", "program": "dft", "energy_above_hull_meV_per_atom": 168, "magnetic_order": "none"}, "notes_on_the_results": {"notes": ["Without the coupling, neither edge is a threefold level that lies clear of the other bands, so no split-off energy is given.", "The remaining notes are on the crystal's structure and ground state.", "Its volume ends 8% smaller than in the measured structure from which it began. The calculation leaves out thermal and zero-point expansion."]}, "run_times": {"this_property": ["r²SCAN single point, 2 runs (74 atoms): 6 s (20 k-points) and 14 s (64 k-points) on 16 vCPUs (AMD EPYC).", "r²SCAN single point with band energies, 2 runs (74 atoms, 20 k-points): 15 s (bands at 39 k-points) and 19 s (bands at 80 k-points) on 16 vCPUs (AMD EPYC).", "r²SCAN+SOC single point with band energies (74 atoms, 20 k-points, with a search for the band edges over many further k-points): 38 s on 16 vCPUs (Intel Xeon).", "Together these used 25 vCPU-minutes."]}}